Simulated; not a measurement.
{"formula": "NH4Gd(C2O4)2·H2O", "space_group": "P2/c", "property": "Raman spectrum", "method": {"name": "harmonic modes at Γ, from force constants by displacements in r²SCAN+rVV10, and Raman tensors by perturbation theory in PBEsol, with Placzek's formula for a powder's areas at 532 nm and 300 K, off resonance", "program": "The DFT code, with our own scripts for the modes, their symmetries and their areas", "known_error": "In our tests on 11 magnets with a gap, ten of them with a U, half of 62 measured Raman lines were met within 1.2%, and nine in ten within 3.8%."}, "notes": ["Strongest means of largest area. Widths aren't calculated, and a narrow line may stand taller.", "At third order the DFT code takes a magnet only in a GGA without a U, whose gap is usually far too narrow, and the response may then be several times too large. So the lines' areas, the permittivity and any longitudinal frequency are unsettled, and nothing that rests on them counts as a value.", "Only a few kinds of bond are examined in naming a mode's motion, so it may also stretch others.", "Scattering by magnons is left out.", "The remaining notes are on the crystal's structure and ground state.", "The gap in r²SCAN+rVV10 is typically 20 to 30% too narrow, by our tests.", "r²SCAN+rVV10 can choose the wrong magnetic order, or give one to a crystal that really has none."], "caution": "Some of these results are doubtful; see the notes after them.", "structure": {"cell": {"a": 8.024, "b": 6.019, "c": 12.01, "beta": 131.31}, "sites": [["N", "2e", 0, 0.01, 0.25], ["H", "4g", 0.047, 0.0867, 0.7037], ["H", "4g", 0.1324, 0.1077, 0.3328], ["H", "4g", 0.3891, 0.1114, 0.1669], ["Gd", "2f", 0.5, 0.6269, 0.25], ["C", "4g", 0.0332, 0.3878, 0.9868], ["C", "4g", 0.4164, 0.4056, 0.4507], ["O", "2f", 0.5, 1.0152, 0.25], ["O", "4g", 0.1195, 0.2549, 0.6046], ["O", "4g", 0.2356, 0.3558, 0.0584], ["O", "4g", 0.3233, 0.4084, 0.3167], ["O", "4g", 0.3848, 0.2631, 0.5117]], "relaxed_in": "r²SCAN+rVV10", "starting_structure": "a calculated one from the Materials Project"}, "values": {"lines_allowed_by_symmetry": 63, "strongest_line_cm-1": null, "strongest_line_percent_of_area": null, "strongest_line_efficiency_1e-9_per_cm_per_sr": null, "total_efficiency_1e-9_per_cm_per_sr": null, "lines": [{"frequency_cm-1": 57, "symmetry": "Bg", "area_percent_of_strongest": null, "kinetic_energy_and_motion": "O 80%; turns C₂O₄ groups"}, {"frequency_cm-1": 76, "symmetry": "Ag", "area_percent_of_strongest": null, "kinetic_energy_and_motion": "Gd 68%, O 31%"}, {"frequency_cm-1": 106, "symmetry": "Bg", "area_percent_of_strongest": null, "kinetic_energy_and_motion": "O 50%, N 23%, Gd 18%"}, {"frequency_cm-1": 113, "symmetry": "Bg", "area_percent_of_strongest": null, "kinetic_energy_and_motion": "O 46%, Gd 36%"}, {"frequency_cm-1": 120, "symmetry": "Ag", "area_percent_of_strongest": null, "kinetic_energy_and_motion": "O 82%; turns C₂O₄ groups"}, {"frequency_cm-1": 123, "symmetry": "Bg", "area_percent_of_strongest": null, "kinetic_energy_and_motion": "N 37%, O 33%, Gd 16%"}, {"frequency_cm-1": 130, "symmetry": "Bg", "area_percent_of_strongest": null, "kinetic_energy_and_motion": "O 41%, Gd 26%, N 23%"}, {"frequency_cm-1": 154, "symmetry": "Ag", "area_percent_of_strongest": null, "kinetic_energy_and_motion": "O 82%; turns C₂O₄ groups"}, {"frequency_cm-1": 168, "symmetry": "Bg", "area_percent_of_strongest": null, "kinetic_energy_and_motion": "Gd 43%, O 39%"}, {"frequency_cm-1": 177, "symmetry": "Ag", "area_percent_of_strongest": null, "kinetic_energy_and_motion": "N 72%, H 19%; shifts NH₄ groups"}, {"frequency_cm-1": 185, "symmetry": "Bg", "area_percent_of_strongest": null, "kinetic_energy_and_motion": "O 61%, N 18%"}, {"frequency_cm-1": 200, "symmetry": "Ag", "area_percent_of_strongest": null, "kinetic_energy_and_motion": "O 94%; turns C₂O₄ groups"}, {"frequency_cm-1": 208, "symmetry": "Ag", "area_percent_of_strongest": null, "kinetic_energy_and_motion": "O 88%; turns C₂O₄ groups"}, {"frequency_cm-1": 214, "symmetry": "Bg", "area_percent_of_strongest": null, "kinetic_energy_and_motion": "O 66%; shifts H₂O groups"}, {"frequency_cm-1": 224, "symmetry": "Bg", "area_percent_of_strongest": null, "kinetic_energy_and_motion": "O 67%, Gd 22%; turns C₂O₄ groups"}, {"frequency_cm-1": 243, "symmetry": "Bg", "area_percent_of_strongest": null, "kinetic_energy_and_motion": "O 89%; turns C₂O₄ groups"}, {"frequency_cm-1": 256, "symmetry": "Bg", "area_percent_of_strongest": null, "kinetic_energy_and_motion": "O 86%; turns C₂O₄ groups"}, {"frequency_cm-1": 265, "symmetry": "Ag", "area_percent_of_strongest": null, "kinetic_energy_and_motion": "O 87%; turns C₂O₄ groups"}, {"frequency_cm-1": 271, "symmetry": "Bg", "area_percent_of_strongest": null, "kinetic_energy_and_motion": "O 84%; turns C₂O₄ groups"}, {"frequency_cm-1": 279, "symmetry": "Ag", "area_percent_of_strongest": null, "kinetic_energy_and_motion": "O 95%; turns C₂O₄ groups"}, {"frequency_cm-1": 395, "symmetry": "Bg", "area_percent_of_strongest": null, "kinetic_energy_and_motion": "H 94%; turns NH₄ groups"}, {"frequency_cm-1": 404, "symmetry": "Ag", "area_percent_of_strongest": null, "kinetic_energy_and_motion": "O 83%; shifts H₂O groups"}, {"frequency_cm-1": 427, "symmetry": "Ag", "area_percent_of_strongest": null, "kinetic_energy_and_motion": "H 96%; turns NH₄ groups"}, {"frequency_cm-1": 427, "symmetry": "Bg", "area_percent_of_strongest": null, "kinetic_energy_and_motion": "H 97%; turns NH₄ groups"}, {"frequency_cm-1": 483, "symmetry": "Bg", "area_percent_of_strongest": null, "kinetic_energy_and_motion": "O 88%; bends C₂O₄ groups"}, {"frequency_cm-1": 488, "symmetry": "Bg", "area_percent_of_strongest": null, "kinetic_energy_and_motion": "O 88%; bends C₂O₄ groups"}, {"frequency_cm-1": 492, "symmetry": "Ag", "area_percent_of_strongest": null, "kinetic_energy_and_motion": "O 89%; bends C₂O₄ groups"}, {"frequency_cm-1": 508, "symmetry": "Ag", "area_percent_of_strongest": null, "kinetic_energy_and_motion": "O 90%; bends C₂O₄ groups"}, {"frequency_cm-1": 548, "symmetry": "Ag", "area_percent_of_strongest": null, "kinetic_energy_and_motion": "H 87%; turns H₂O groups"}, {"frequency_cm-1": 559, "symmetry": "Bg", "area_percent_of_strongest": null, "kinetic_energy_and_motion": "H 87%; turns H₂O groups"}, {"frequency_cm-1": 587, "symmetry": "Bg", "area_percent_of_strongest": null, "kinetic_energy_and_motion": "O 81%, C 17%; bends C₂O₄ groups"}, {"frequency_cm-1": 590, "symmetry": "Ag", "area_percent_of_strongest": null, "kinetic_energy_and_motion": "O 80%, C 17%; bends C₂O₄ groups"}, {"frequency_cm-1": 595, "symmetry": "Bg", "area_percent_of_strongest": null, "kinetic_energy_and_motion": "O 80%, C 18%; bends C₂O₄ groups"}, {"frequency_cm-1": 598, "symmetry": "Ag", "area_percent_of_strongest": null, "kinetic_energy_and_motion": "O 74%, C 17%; bends C₂O₄ groups"}, {"frequency_cm-1": 686, "symmetry": "Bg", "area_percent_of_strongest": null, "kinetic_energy_and_motion": "H 94%; turns H₂O groups"}, {"frequency_cm-1": 856, "symmetry": "Ag", "area_percent_of_strongest": null, "kinetic_energy_and_motion": "C 88%; bends C₂O₄ groups"}, {"frequency_cm-1": 857, "symmetry": "Bg", "area_percent_of_strongest": null, "kinetic_energy_and_motion": "C 88%; bends C₂O₄ groups"}, {"frequency_cm-1": 859, "symmetry": "Bg", "area_percent_of_strongest": null, "kinetic_energy_and_motion": "C 88%; bends C₂O₄ groups"}, {"frequency_cm-1": 860, "symmetry": "Ag", "area_percent_of_strongest": null, "kinetic_energy_and_motion": "C 88%; bends C₂O₄ groups"}, {"frequency_cm-1": 911, "symmetry": "Ag", "area_percent_of_strongest": null, "kinetic_energy_and_motion": "O 72%, C 27%; stretches C–C"}, {"frequency_cm-1": 912, "symmetry": "Bg", "area_percent_of_strongest": null, "kinetic_energy_and_motion": "O 72%, C 27%; stretches C–C"}, {"frequency_cm-1": 913, "symmetry": "Bg", "area_percent_of_strongest": null, "kinetic_energy_and_motion": "O 72%, C 27%; stretches C–C"}, {"frequency_cm-1": 917, "symmetry": "Ag", "area_percent_of_strongest": null, "kinetic_energy_and_motion": "O 73%, C 27%; stretches C–C"}, {"frequency_cm-1": 1461, "symmetry": "Bg", "area_percent_of_strongest": null, "kinetic_energy_and_motion": "C 59%, O 37%; stretches C–O symmetrically"}, {"frequency_cm-1": 1462, "symmetry": "Ag", "area_percent_of_strongest": null, "kinetic_energy_and_motion": "C 55%, O 34%; stretches C–O symmetrically"}, {"frequency_cm-1": 1470, "symmetry": "Bg", "area_percent_of_strongest": null, "kinetic_energy_and_motion": "C 58%, O 34%; stretches C–O symmetrically"}, {"frequency_cm-1": 1471, "symmetry": "Ag", "area_percent_of_strongest": null, "kinetic_energy_and_motion": "H 76%; bends NH₄ groups"}, {"frequency_cm-1": 1472, "symmetry": "Ag", "area_percent_of_strongest": null, "kinetic_energy_and_motion": "C 64%, O 36%; stretches C–O symmetrically"}, {"frequency_cm-1": 1485, "symmetry": "Bg", "area_percent_of_strongest": null, "kinetic_energy_and_motion": "H 80%; bends NH₄ groups"}, {"frequency_cm-1": 1495, "symmetry": "Bg", "area_percent_of_strongest": null, "kinetic_energy_and_motion": "H 82%; bends NH₄ groups"}, {"frequency_cm-1": 1616, "symmetry": "Ag", "area_percent_of_strongest": null, "kinetic_energy_and_motion": "C 54%, H 27%, O 19%; stretches C–O antisymmetrically"}, {"frequency_cm-1": 1636, "symmetry": "Bg", "area_percent_of_strongest": null, "kinetic_energy_and_motion": "C 75%, O 24%; stretches C–O antisymmetrically"}, {"frequency_cm-1": 1638, "symmetry": "Ag", "area_percent_of_strongest": null, "kinetic_energy_and_motion": "C 71%, O 23%; stretches C–O antisymmetrically"}, {"frequency_cm-1": 1653, "symmetry": "Bg", "area_percent_of_strongest": null, "kinetic_energy_and_motion": "C 73%, O 24%; stretches C–O antisymmetrically"}, {"frequency_cm-1": 1687, "symmetry": "Ag", "area_percent_of_strongest": null, "kinetic_energy_and_motion": "H 72%, C 17%; bends H₂O groups"}, {"frequency_cm-1": 1743, "symmetry": "Ag", "area_percent_of_strongest": null, "kinetic_energy_and_motion": "H 91%; bends NH₄ groups"}, {"frequency_cm-1": 1749, "symmetry": "Ag", "area_percent_of_strongest": null, "kinetic_energy_and_motion": "H 99%; bends NH₄ groups"}, {"frequency_cm-1": 3197, "symmetry": "Ag", "area_percent_of_strongest": null, "kinetic_energy_and_motion": "H 100%; stretches N–H symmetrically"}, {"frequency_cm-1": 3235, "symmetry": "Ag", "area_percent_of_strongest": null, "kinetic_energy_and_motion": "H 91%; stretches N–H antisymmetrically"}, {"frequency_cm-1": 3243, "symmetry": "Bg", "area_percent_of_strongest": null, "kinetic_energy_and_motion": "H 91%; stretches N–H antisymmetrically"}, {"frequency_cm-1": 3256, "symmetry": "Bg", "area_percent_of_strongest": null, "kinetic_energy_and_motion": "H 91%; stretches N–H antisymmetrically"}, {"frequency_cm-1": 3507, "symmetry": "Ag", "area_percent_of_strongest": null, "kinetic_energy_and_motion": "H 96%; stretches O–H symmetrically"}, {"frequency_cm-1": 3558, "symmetry": "Bg", "area_percent_of_strongest": null, "kinetic_energy_and_motion": "H 92%; stretches O–H antisymmetrically"}], "optical_modes_by_where_symmetry_allows_them": {"Raman": "30Ag + 33Bg", "infrared": "29Au + 31Bu"}, "mean_electronic_permittivity_in_PBEsol": null}, "ground_state": {"method": "r²SCAN+rVV10", "program": "dft", "energy_above_hull_meV_per_atom": 41, "magnetic_order": "ferromagnetic", "kind_of_order_is_decided_in_this_method": false}, "notes_on_the_results": {"notes": ["By the unsettled areas, the line of largest area, at 3507 cm⁻¹ and of symmetry Ag, has an efficiency of 42.2 × 10⁻⁹ per cm and steradian, and 9% of the area of all the lines. Together, they have 477 × 10⁻⁹ per cm and steradian.", "The line at 1472 cm⁻¹ is 92% as strong as the strongest, so a small error could make them change places.", "In the vibration at 3507 cm⁻¹, with the largest move of an atom taken as 0.1 Å, the first-order changes of length include +0.10 Å for O–H (0.98 Å long).", "For the three strongest lines by the unsettled areas, the sites with at least 15% of the kinetic energy are: H3 (96%) in the Ag line at 3507 cm⁻¹; C2 (63%), O5 (20%) and O4 (15%) in the Ag line at 1472 cm⁻¹; H2 (55%) and H1 (45%) in the Ag line at 3197 cm⁻¹. An element's sites are numbered in the structure's order.", "A separate calculation of its harmonic spectrum, by frozen waves, found no imaginary mode at its own wavevectors.", "The remaining notes are on the crystal's structure and ground state.", "The magnetic order is undecided, since the lowest states are too close to rank with confidence."]}, "run_times": {"this_property": ["r²SCAN+rVV10 finite-difference Γ-point phonons with their ground state (42 atoms, 24 k-points, spin-polarised): 23 min on 16 vCPUs (Intel Xeon).", "PBEsol single point, 2 runs (42 atoms, spin-polarised): 15 s (24 k-points) and 19 s (90 k-points) on 16 vCPUs (Intel Xeon).", "PBEsol DFPT Raman tensors and χ⁽²⁾ with their ground state (42 atoms, 12 k-points, 4×4×4 k-mesh for the field's response in a reduced basis, spin-polarised): 29 min on 16 vCPUs (Intel Xeon).", "PBEsol single point with band energies, 3 runs (42 atoms, 90 k-points, spin-polarised): from 22 s (bands at 20 k-points) to 39 s (bands at 72 k-points) on 16 vCPUs (Intel Xeon), summing to 89 s.", "Together these used 14 vCPU-hours."]}}